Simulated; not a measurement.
{"formula": "PdPS4", "space_group": "P-1", "property": "band gap", "method": {"name": "HSE06, without phonons or spin–orbit coupling", "program": "dft", "known_error": "In our tests HSE06 closed several narrow gaps, of up to 0.3 eV, and an optical one of 0.75 eV. A zero can also be false where the real crystal has a lower symmetry."}, "notes": ["The calculation keeps the crystal's symmetry, so it could miss a gap that needs orbitals or charges to order, or atoms to pair."], "caution": "The crystal's structure or ground state is in some doubt; see the notes after the results.", "values": {"band_gap_eV": 0.0}, "structure": {"cell": {"a": 6.247, "b": 6.041, "c": 7.657, "alpha": 94.43, "beta": 85.99, "gamma": 83.63}, "sites": [["Pd", "1a", 0, 0, 0], ["Pd", "1h", 0.5, 0.5, 0.5], ["P", "2i", 0.2178, 0.6747, 0.2217], ["S", "2i", 0.0585, 0.1082, 0.7203], ["S", "2i", 0.2306, 0.378, 0.3288], ["S", "2i", 0.2472, 0.676, -0.0435], ["S", "2i", 0.4644, 0.8091, 0.3426]], "relaxed_in": "r²SCAN+rVV10", "starting_structure": "a calculated one from the Alexandria database"}, "ground_state": {"method": "r²SCAN+rVV10", "program": "dft", "energy_above_hull_meV_per_atom": 118, "band_gap_eV": 0.0, "magnetic_order": "none"}, "notes_on_the_results": {"notes": ["The remaining notes are on the crystal's structure and ground state.", "The crystal's relaxation moved far from the starting structure."]}, "run_times": {"this_property": ["HSE06 single point with band energies (12 atoms, 60 k-points, bands at 10 k-points): 24 s on 32 vCPUs (AMD EPYC).", "HSE06 single point (12 atoms, 60 k-points): 20 s on 32 vCPUs (AMD EPYC).", "Together these used 23 vCPU-minutes."]}}